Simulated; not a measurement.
{"series": "Wet etching by H₃PO₄, with 3 further water molecules: SiF₃ bound to another Si through O", "what_changes": "the group that leaves", "about": "These values are gathered from the members' own records, and the series may have further members that aren't given here. A pair of members is compared in the methods that have both. The methods disagree on it if two put it in opposite orders, each by more than any stated margin, and it's otherwise too close to tell if one is within that margin. Signs are counted likewise. A percentage is null where the mean size is within the margin. Agreement between methods doesn't show that they're right.", "quantities": [{"quantity": "the free-energy barrier at 25 °C, in kJ/mol, as the largest rise from the separate reactants, their complex or an intermediate", "methods_and_checks": ["Each cluster is a free molecule, whose name gives the bond that breaks after a dash, or as atoms 1 and 2 of its SMILES, and one step's rate isn't a film's etch rate. The functionals' values are def2-TZVPD single points by PySCF 2.15.1, in SMD water unless another continuum is named, on B3LYP-D4's structures, which a learned potential proposed, and with B3LYP-D4's vibrations. Any CCSD(T) is Psi4 1.11's DLPNO, with MP2's correction to the basis limit and ωB97M-V's solvation. The separate reactants are the cluster alone, and the etchant with its waters, each at 1 mol/L but for water, which is pure. Every method's barrier is along the path whose top is the lowest found by ωB97M-V, though it may start from a minimum beside that path, and every method's highest free energy is on that same path, which needn't be the lowest by the other methods. These calculations missed their check against measurements. ωB97M-V's barriers are 13 kJ/mol (17%) off on average for molecules in water, and order 49 of 53 clearly different pairs rightly, but its differences are about as far off as the measured ones are large. Against films' etch rates it's 27 kJ/mol (30%) off for Si, Ge and their compounds, and 44 (54%) too low for metals' oxides. It orders only 24 of 35 clear pairs of films rightly, and wrongly makes nitride faster than silica in dilute HF, and Ge slower than Si in H₂O₂."], "members": [{"member": "SiF₃–OSiH₃", "note": "Associative.", "ωB97M-V": 49.6, "PBE0-D3(BJ)": 52.0, "r²SCAN-D4": 42.1, "LC-ωPBE-D3(BJ)": 48.5, "ωB97M-V in C-PCM": 56.8}, {"member": "SiF₃–OSi(CH₃)₃", "note": "Associative.", "ωB97M-V": 56.0, "PBE0-D3(BJ)": 55.6, "r²SCAN-D4": 49.7, "LC-ωPBE-D3(BJ)": 52.8, "ωB97M-V in C-PCM": 61.3}, {"member": "SiF₃–OSi(NH₂)₃", "note": "Associative.", "ωB97M-V": 25.7, "PBE0-D3(BJ)": 28.2, "r²SCAN-D4": 28.0, "LC-ωPBE-D3(BJ)": 28.6, "ωB97M-V in C-PCM": 26.3}, {"member": "SiF₃–OSi(OH)₃", "note": "Associative.", "ωB97M-V": 40.8, "PBE0-D3(BJ)": 44.6, "r²SCAN-D4": 34.1, "LC-ωPBE-D3(BJ)": 41.8, "ωB97M-V in C-PCM": 48.8}, {"member": "SiF₃–OSi(OSiH₃)₃", "note": "Associative. Its record lists a doubt.", "ωB97M-V": 46.7, "PBE0-D3(BJ)": 48.6, "r²SCAN-D4": 43.1, "LC-ωPBE-D3(BJ)": 47.4, "ωB97M-V in C-PCM": 52.0}, {"member": "SiF₃–OSi(OH)₂F", "note": "Associative.", "ωB97M-V": 37.9, "PBE0-D3(BJ)": 43.5, "r²SCAN-D4": 37.8, "LC-ωPBE-D3(BJ)": 39.2, "ωB97M-V in C-PCM": 48.7}, {"member": "SiF₃–OSi(OH)F₂", "note": "Associative. Its record lists a doubt.", "ωB97M-V": 47.6, "PBE0-D3(BJ)": 52.5, "r²SCAN-D4": 49.6, "LC-ωPBE-D3(BJ)": 49.8, "ωB97M-V in C-PCM": 51.6}, {"member": "SiF₃–OSiF₃", "note": "Associative.", "ωB97M-V": 39.6, "PBE0-D3(BJ)": 36.2, "r²SCAN-D4": 34.5, "LC-ωPBE-D3(BJ)": 40.3, "ωB97M-V in C-PCM": 36.5}]}, {"quantity": "the path's highest free energy above the separate reactants at 25 °C, in kJ/mol", "methods_and_checks": ["Each cluster is a free molecule, whose name gives the bond that breaks after a dash, or as atoms 1 and 2 of its SMILES, and one step's rate isn't a film's etch rate. The functionals' values are def2-TZVPD single points by PySCF 2.15.1, in SMD water unless another continuum is named, on B3LYP-D4's structures, which a learned potential proposed, and with B3LYP-D4's vibrations. Any CCSD(T) is Psi4 1.11's DLPNO, with MP2's correction to the basis limit and ωB97M-V's solvation. The separate reactants are the cluster alone, and the etchant with its waters, each at 1 mol/L but for water, which is pure. Every method's barrier is along the path whose top is the lowest found by ωB97M-V, though it may start from a minimum beside that path, and every method's highest free energy is on that same path, which needn't be the lowest by the other methods. These calculations missed their check against measurements. ωB97M-V's barriers are 13 kJ/mol (17%) off on average for molecules in water, and order 49 of 53 clearly different pairs rightly, but its differences are about as far off as the measured ones are large. Against films' etch rates it's 27 kJ/mol (30%) off for Si, Ge and their compounds, and 44 (54%) too low for metals' oxides. It orders only 24 of 35 clear pairs of films rightly, and wrongly makes nitride faster than silica in dilute HF, and Ge slower than Si in H₂O₂."], "members": [{"member": "SiF₃–OSiH₃", "ωB97M-V": 49.6, "PBE0-D3(BJ)": 52.0, "r²SCAN-D4": 42.1, "LC-ωPBE-D3(BJ)": 48.5, "ωB97M-V in C-PCM": 56.8}, {"member": "SiF₃–OSi(CH₃)₃", "ωB97M-V": 56.0, "PBE0-D3(BJ)": 55.6, "r²SCAN-D4": 49.7, "LC-ωPBE-D3(BJ)": 52.8, "ωB97M-V in C-PCM": 61.3}, {"member": "SiF₃–OSi(NH₂)₃", "ωB97M-V": 5.4, "PBE0-D3(BJ)": -3.8, "r²SCAN-D4": -6.3, "LC-ωPBE-D3(BJ)": 0.5, "ωB97M-V in C-PCM": 13.1}, {"member": "SiF₃–OSi(OH)₃", "ωB97M-V": 40.8, "PBE0-D3(BJ)": 44.6, "r²SCAN-D4": 34.1, "LC-ωPBE-D3(BJ)": 41.8, "ωB97M-V in C-PCM": 48.8}, {"member": "SiF₃–OSi(OSiH₃)₃", "ωB97M-V": 46.7, "PBE0-D3(BJ)": 48.6, "r²SCAN-D4": 43.0, "LC-ωPBE-D3(BJ)": 47.4, "ωB97M-V in C-PCM": 52.0}, {"member": "SiF₃–OSi(OH)₂F", "ωB97M-V": 36.4, "PBE0-D3(BJ)": 38.7, "r²SCAN-D4": 28.7, "LC-ωPBE-D3(BJ)": 34.8, "ωB97M-V in C-PCM": 48.7}, {"member": "SiF₃–OSi(OH)F₂", "ωB97M-V": 35.7, "PBE0-D3(BJ)": 38.3, "r²SCAN-D4": 31.6, "LC-ωPBE-D3(BJ)": 35.2, "ωB97M-V in C-PCM": 44.0}, {"member": "SiF₃–OSiF₃", "ωB97M-V": 31.4, "PBE0-D3(BJ)": 35.1, "r²SCAN-D4": 26.0, "LC-ωPBE-D3(BJ)": 31.0, "ωB97M-V in C-PCM": 36.5}]}, {"quantity": "the free energy of the whole reaction with the neutral reagent, between separate molecules with no explicit water at 25 °C, in kJ/mol", "methods_and_checks": ["Each cluster is a free molecule, whose name gives the bond that breaks after a dash, or as atoms 1 and 2 of its SMILES, and one step's rate isn't a film's etch rate. The functionals' values are def2-TZVPD single points by PySCF 2.15.1, in SMD water unless another continuum is named, on B3LYP-D4's structures, which a learned potential proposed, and with B3LYP-D4's vibrations. Any CCSD(T) is Psi4 1.11's DLPNO, with MP2's correction to the basis limit and ωB97M-V's solvation. The separate reactants are the cluster alone, and the etchant with its waters, each at 1 mol/L but for water, which is pure.", "Against eight measured equilibria, ωB97M-V's net reactions are 28 kJ/mol (109%) too favourable for the four in which HF replaces a borate's OH, and 6 (47%) off on average for the rest."], "members": [{"member": "SiF₃–OSiH₃", "ωB97M-V": 25.9, "PBE0-D3(BJ)": 25.7, "r²SCAN-D4": 24.9, "LC-ωPBE-D3(BJ)": 26.6, "CCSD(T)": 26.6, "ωB97M-V in C-PCM": 27.4}, {"member": "SiF₃–OSi(CH₃)₃", "ωB97M-V": 36.5, "PBE0-D3(BJ)": 37.1, "r²SCAN-D4": 36.0, "LC-ωPBE-D3(BJ)": 38.2, "CCSD(T)": 35.3, "ωB97M-V in C-PCM": 37.3}, {"member": "SiF₃–OSi(NH₂)₃", "ωB97M-V": 34.4, "PBE0-D3(BJ)": 34.6, "r²SCAN-D4": 34.4, "LC-ωPBE-D3(BJ)": 35.5, "CCSD(T)": 33.1, "ωB97M-V in C-PCM": 35.4}, {"member": "SiF₃–OSi(OH)₃", "ωB97M-V": 23.7, "PBE0-D3(BJ)": 23.8, "r²SCAN-D4": 23.9, "LC-ωPBE-D3(BJ)": 24.0, "CCSD(T)": 24.0, "ωB97M-V in C-PCM": 25.8}, {"member": "SiF₃–OSi(OSiH₃)₃", "ωB97M-V": 19.7, "PBE0-D3(BJ)": 20.4, "r²SCAN-D4": 20.1, "LC-ωPBE-D3(BJ)": 21.7, "CCSD(T)": 19.5, "ωB97M-V in C-PCM": 20.7}, {"member": "SiF₃–OSi(OH)₂F", "ωB97M-V": 20.1, "PBE0-D3(BJ)": 20.3, "r²SCAN-D4": 20.7, "LC-ωPBE-D3(BJ)": 20.3, "CCSD(T)": 21.1, "ωB97M-V in C-PCM": 21.9}, {"member": "SiF₃–OSi(OH)F₂", "ωB97M-V": 13.4, "PBE0-D3(BJ)": 13.6, "r²SCAN-D4": 14.2, "LC-ωPBE-D3(BJ)": 13.4, "CCSD(T)": 15.2, "ωB97M-V in C-PCM": 14.8}, {"member": "SiF₃–OSiF₃", "ωB97M-V": 9.2, "PBE0-D3(BJ)": 9.4, "r²SCAN-D4": 10.1, "LC-ωPBE-D3(BJ)": 9.1, "CCSD(T)": 11.2, "ωB97M-V in C-PCM": 10.7}], "agreement": {"margin": 4.0, "all methods": {"on_each_member's_sign": {"agree": 8, "disagree": 0}, "on_each_pair's_order": {"agree": 22, "disagree": 0, "too_close_to_tell": 6}}, "PBE0-D3(BJ) against ωB97M-V": {"on_each_member's_sign": {"agree": 8, "disagree": 0}, "on_each_pair's_order": {"agree": 23, "disagree": 0, "too_close_to_tell": 5}, "mean_difference": 0.25, "mean_absolute_difference_as_percent_of_the_mean_size": 1.3, "mean_absolute_difference_in_changes_between_members_as_percent_of_their_mean_size": 2.8}, "r²SCAN-D4 against ωB97M-V": {"on_each_member's_sign": {"agree": 8, "disagree": 0}, "on_each_pair's_order": {"agree": 23, "disagree": 0, "too_close_to_tell": 5}, "mean_difference": 0.175, "mean_absolute_difference_as_percent_of_the_mean_size": 2.4, "mean_absolute_difference_in_changes_between_members_as_percent_of_their_mean_size": 6.8}, "LC-ωPBE-D3(BJ) against ωB97M-V": {"on_each_member's_sign": {"agree": 8, "disagree": 0}, "on_each_pair's_order": {"agree": 23, "disagree": 0, "too_close_to_tell": 5}, "mean_difference": 0.738, "mean_absolute_difference_as_percent_of_the_mean_size": 3.3, "mean_absolute_difference_in_changes_between_members_as_percent_of_their_mean_size": 8.3}, "CCSD(T) against ωB97M-V": {"on_each_member's_sign": {"agree": 8, "disagree": 0}, "on_each_pair's_order": {"agree": 22, "disagree": 0, "too_close_to_tell": 6}, "mean_difference": 0.388, "mean_absolute_difference_as_percent_of_the_mean_size": 4.6, "mean_absolute_difference_in_changes_between_members_as_percent_of_their_mean_size": 13.2}, "ωB97M-V in C-PCM against ωB97M-V": {"on_each_member's_sign": {"agree": 8, "disagree": 0}, "on_each_pair's_order": {"agree": 23, "disagree": 0, "too_close_to_tell": 5}, "mean_difference": 1.39, "mean_absolute_difference_as_percent_of_the_mean_size": 6.1, "mean_absolute_difference_in_changes_between_members_as_percent_of_their_mean_size": 4.6}}}]}